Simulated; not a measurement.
{"formula": "MgF2", "space_group": "P4_2/mnm", "property": "surface energy and band edges", "of": {"face": "(1 0 1)", "termination": "F, with Mg at 0.77 Å beneath it as cut"}, "method": {"name": "r²SCAN on a slab, with HSE06 for the band edges that are marked so", "program": "dft", "known_error": "In our tests on ten faces, ionisation energies were on average 0.4 eV off in HSE06 and 0.8 in r²SCAN, and up to 1.1 and 1.7 too low (MgO), and seven faces' affinities 0.3 and 0.4 eV off on average, and up to 0.9 and 1.2; the surface energy is untested."}, "notes": ["The band edges are the crystal's own, and leave out the face's states in the gap.", "The cut breaks 15.6 Mg–F (1.99 Å) bonds per nm², for the two new faces together.", "The slab is bare and stoichiometric. A learned potential (PET-OMat) chose its cut and starting positions, from which r²SCAN relaxed it, with its middle held. A reconstruction may have been missed.", "The remaining notes are on the crystal's structure and ground state.", "The gap of a halide in r²SCAN is typically 25 to 35% too narrow, by our tests."], "caution": "Some of these results are doubtful; see the notes after them.", "values": {"surface_energy_J_per_m2": 0.9, "ionisation_energy_eV": 9.41, "electron_affinity_eV": 1.33, "ionisation_energy_hse06_eV": 10.54, "electron_affinity_hse06_eV": 1.07, "gap_at_face_eV": 7.11, "filled_surface_states_above_valence_top_eV": 0.61, "empty_surface_states_below_conduction_bottom_eV": 0.35, "tensile_surface_stress_averaged_over_directions_N_per_m": 0.9, "outer_atoms_move_out_from_slab_middle_A": {"F": -0.04}}, "structure": {"cell": {"a": 4.622, "c": 3.046}, "sites": [["Mg", "2a", 0, 0, 0], ["F", "4f", 0.303, 0.303, 0]], "relaxed_in": "r²SCAN", "starting_structure": "a calculated one from the Materials Project", "slab": {"atoms": 42, "thickness_A": 17.8, "surface_cell": {"a": 4.62, "b": 5.54, "gamma": 90.0}}}, "ground_state": {"method": "r²SCAN", "program": "dft", "energy_above_hull_meV_per_atom": 0, "magnetic_order": "none"}, "notes_on_the_results": {"notes": ["The gap is wider than any in our tests, so the band edges may be off by more than in those.", "The remaining notes are on the crystal's structure and ground state.", "The crystal's relaxation began in space group Pnnm with 6 atoms in the primitive cell, and ended within 0.03 Å of the higher symmetry of space group P4_2/mnm."]}, "run_times": {"this_property": ["The learned potential PET-OMat, first guess at the structure, which DFT may not use (6 atoms): 7 s on 4 vCPUs (Intel Xeon).", "The learned potential PET-OMat, screening and relaxations of candidate slabs, 3 runs (at most 128 atoms): from 23 s (1 face) to 3.6 min (13 faces) on 16 vCPUs (AMD EPYC), summing to 4.7 min.", "r²SCAN relaxation in a fixed cell, 5 runs (cell with vacuum, 4 steps): from 6 s (30 atoms, 12 k-points) to 16 s (30 atoms, 24 k-points) on 16 vCPUs (AMD EPYC), summing to 53 s.", "r²SCAN relaxation in a fixed cell (18 atoms, 24 k-points, cell with vacuum, 4 steps): 18 s on 4 vCPUs (AMD EPYC).", "r²SCAN single point, 10 runs: from 4 s (6 atoms, 224 k-points) to 26 s (30 atoms, 35 k-points, cell with vacuum) on 4 vCPUs (AMD EPYC), summing to 2.2 min.", "r²SCAN single point, 2 runs (42 atoms, cell with vacuum): 7 s (20 k-points) and 12 s (28 k-points) on 16 vCPUs (AMD EPYC).", "r²SCAN single point with band energies, 3 runs (cell with vacuum): from 21 s (42 atoms, 20 k-points, bands at 28 k-points) to 23 s (30 atoms, 35 k-points, bands at 37 k-points) on 16 vCPUs, summing to 66 s.", "r²SCAN single point with band energies, 2 runs (6 atoms, bands at 1 k-point): 4 s (108 k-points) and 5 s (175 k-points) on 4 vCPUs (AMD EPYC).", "HSE06 single point with band energies (6 atoms, 108 k-points, bands at 2 k-points): 6 s on 16 vCPUs (AMD EPYC).", "HSE06 single point, 3 runs (cell with vacuum): from 36 s (18 atoms, 12 k-points) to 83 s (30 atoms, 9 k-points) on 16 vCPUs (AMD EPYC), summing to 3.0 min.", "Together these used 2.9 vCPU-hours.", "These runs were for 3 cuts of its faces together."]}}